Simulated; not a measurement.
{"formula": "CrTa2Se2S4", "space_group": "R3m", "property": "relaxed structure and formation energy", "method": {"name": "r²SCAN+rVV10", "program": "dft", "known_error": "On layered crystals in our tests, it missed measured formation enthalpies by 0.08 eV per atom and volumes by 1.9% on average. Its competing phases and elements may have used any of our builds. Put on one zero, their energies agreed within 0.13 meV per atom in nine of ten, but about one magnetic run in fifty ended in another state."}, "notes": ["A learned potential took the relaxation's first steps, and DFT finished it. No distortion of lower symmetry was looked for, except any that an order of spins or orbitals brings, so the crystal may be unstable against one.", "The values with spin–orbit coupling rest on a further run, with no atom moved and the spins started along c. All the others leave it out.", "The hull is built from a list of measured and predicted phases of these elements, in the same method. Most of those were relaxed by a learned potential and then loosely by DFT, which in a few left the potential's cell as it was.", "In our tests the cohesive energies of 22 transition metals missed by 0.4 eV per atom on average, and a compound carries its elements' errors in proportion.", "The states at the Fermi level are averaged over about 0.1 eV.", "A label such as Ta1 counts that element's sites, in the structure's order.", "Our list of phases has no other structure of this formula, so none was compared.", "Without a U, r²SCAN+rVV10 can turn an insulating sulfide or selenide with moments into a metal, as r²SCAN did GaV₄S₈ in our tests, though most such metals had no gap in HSE06 either.", "r²SCAN+rVV10 can give a metal moments that are too large, or that the real one lacks, and can choose the wrong order."], "values": {"formation_energy_eV_per_atom": -0.986, "energy_above_hull_meV_per_atom": 70, "cohesive_energy_eV_per_atom": 5.22, "band_gap_eV": 0.0, "states_at_fermi_level_per_eV_per_atom": 0.39, "unenhanced_sommerfeld_coefficient_mJ_per_K2_per_mol_of_atoms": 0.93, "density_g_per_cm3": 6.49, "volume_Å3_per_atom": 19.9, "magnetic_order": "ferrimagnetic", "kind_of_order_is_decided_in_this_method": true, "net_moment_μB_per_formula_unit": 0.01, "formation_energy_with_spin_orbit_eV_per_atom": -0.983, "band_gap_with_spin_orbit_eV": 0.0, "states_at_fermi_level_with_spin_orbit_per_eV_per_atom": 0.43, "dimensions_of_bonding": 2, "is_polar": true, "nearest_neighbours_Å": {"Cr–Se": 2.47, "Ta–S": 2.47}, "neighbours": {"Cr": "6 Se at 2.47 Å [CrSe₆ trigonal prism]", "Ta1 and Ta2": "6 S at 2.47 Å and 6 Ta at 3.32 Å [TaS₆ trigonal prism]", "Se1 and Se2": "3 Cr at 2.47 Å", "S1, S2, S3 and S4": "3 Ta at 2.47 Å"}, "shortest_distances_of_other_pairs_Å": {"Cr–Cr": 3.32}, "lowest_mixture_of_other_formulas": [{"formula": "CrTa4S8", "space_group": "P6_3/mmc", "share_of_atoms": 0.344, "formation_energy_eV_per_atom": -1.288, "structure_is_by_analogy": true}, {"formula": "TaSe3", "space_group": "P2_1/m", "share_of_atoms": 0.296, "formation_energy_eV_per_atom": -0.762, "structure_is_from": "the Materials Project"}, {"formula": "CrTaS4", "space_group": "C2", "share_of_atoms": 0.254, "formation_energy_eV_per_atom": -1.084, "structure_is_by_analogy": true}, {"formula": "Cr2S3", "space_group": "R-3", "share_of_atoms": 0.106, "formation_energy_eV_per_atom": -1.059, "structure_is_from": "the Materials Project"}], "energy_above_that_mixture_meV_per_atom": 70}, "structure": {"cell": {"a": 3.319, "c": 56.325}, "sites": [["Cr", "3a", 0, 0, 0], ["Ta", "3a", 0, 0, 0.2217], ["Ta", "3a", 0, 0, 0.4451], ["Se", "3a", 0, 0, 0.3056], ["Se", "3a", 0, 0, 0.3611], ["S", "3a", 0, 0, 0.0841], ["S", "3a", 0, 0, 0.1395], ["S", "3a", 0, 0, 0.5274], ["S", "3a", 0, 0, 0.5827]], "relaxed_in": "r²SCAN+rVV10", "before_relaxation": {"source": "a calculated one from the Alexandria database", "space_group": "P3m1", "cell": {"a": 3.309, "c": 20.838}, "sites": [["Cr", "1a", 0, 0, 0], ["Ta", "1a", 0, 0, 0.3488], ["Ta", "1b", "1/3", "2/3", 0.6751], ["Se", "1b", "1/3", "2/3", 0.0742], ["Se", "1b", "1/3", "2/3", 0.9258], ["S", "1a", 0, 0, 0.5996], ["S", "1a", 0, 0, 0.7506], ["S", "1b", "1/3", "2/3", 0.2733], ["S", "1b", "1/3", "2/3", 0.4242]]}}, "notes_on_the_results": {"notes": ["The crystal's relaxation began in space group P3m1 with 9 atoms in the primitive cell, and didn't keep that symmetry.", "Through its 6 Se, Cr shares edges with 6 Cr. Through its 6 S, each Ta shares edges with 6 Ta.", "The strongest bonds, judged by their lengths, form layers, and the shortest contact between those is S–S at 3.62 Å.", "The formation energy is relative to antiferromagnetic bcc Cr, bcc Ta, trigonal Se and orthorhombic S₈.", "Its opposed Cr and Ta moments are equal, as in an antiferromagnet, and it counts as ferrimagnetic only because no symmetry relates their sites."]}, "run_times": {"relaxation_and_ground_state": ["The learned potential PET-OMat, first guess at the structure, which DFT may not use (9 atoms): 15 s on 4 vCPUs (AMD EPYC).", "r²SCAN+rVV10 single point, 4 runs (9 atoms): from 14 s (288 k-points, light settings) to 24 s (144 k-points, spin-polarised, light settings) on 4 vCPUs, summing to 81 s.", "r²SCAN+rVV10 single point, 23 runs (spin-polarised, light settings): from 11 s (9 atoms, 288 k-points) to 5.7 min (36 atoms, 144 k-points) on 16 vCPUs (AMD EPYC), summing to 27 min.", "r²SCAN+rVV10 relaxation, 16 runs (spin-polarised): from 18 s (9 atoms, 242 k-points, 5 steps) to 8.7 min (36 atoms, 60 k-points, 12 steps) on 16 vCPUs (AMD EPYC), summing to 40 min.", "r²SCAN+rVV10 single point with band energies (36 atoms, 140 k-points, bands at 199 k-points, spin-polarised): 8.8 min on 16 vCPUs (AMD EPYC).", "r²SCAN+rVV10 single point with density of states (36 atoms, 36 k-points, 288-point k-mesh for the density of states, spin-polarised): 3.4 min on 16 vCPUs (AMD EPYC).", "r²SCAN+rVV10+SOC single point with density of states (36 atoms, 36 k-points, 288-point k-mesh for the density of states): 15 min on 16 vCPUs (AMD EPYC).", "Together these used 25 vCPU-hours."]}}